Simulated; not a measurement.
{"formula": "C18H15ISn", "space_group": "P-1", "property": "electric field gradients and quadrupole couplings", "method": {"name": "r²SCAN+rVV10", "program": "dft", "known_error": "In our tests on 74 crystals, 83 quadrupole couplings of various elements lay typically 10% from the measured ones, and within 25% four times in five, though small ones can be far off."}, "notes": ["The gradients are for atoms at rest. Vzz is the tensor's principal value of largest size. A coupling is the size of eQVzz/h, for the isotope's tabulated quadrupole moment Q (Stone, IAEA, INDC(NDS)-0833, 2021). A site's number counts its element's sites in the structure's order.", "Spin–orbit coupling is left out, which can move the gradients at and beside Sn and I. In our tests it moved some heavy elements' by next to nothing, and Bi's in Bi₂Se₃ by over half.", "Our tests had no ²H. Where water or a CH₃, NH₃ or NH₄ group turns, a measured coupling is an average, and can be far smaller.", "The remaining notes are on the crystal's structure and ground state.", "In a crystal of molecules, the gap in r²SCAN+rVV10 was typically 35 to 45% narrower than by G₀W₀ in our tests."], "structure": {"cell": {"a": 9.409, "b": 9.397, "c": 9.882, "alpha": 76.53, "beta": 82.04, "gamma": 71.77}, "sites": [["Sn", "2i", 0.1635, 0.3854, 0.2695], ["C", "2i", 0.0177, 0.2749, 0.7744], ["C", "2i", 0.0308, 0.6919, 0.6958], ["C", "2i", 0.0399, 0.1176, 0.8023], ["C", "2i", 0.062, 0.7713, 0.5624], ["C", "2i", 0.0788, 0.9418, 0.1433], ["C", "2i", 0.1309, 0.6589, 0.7986], ["C", "2i", 0.1246, 0.626, 0.2007], ["C", "2i", 0.1939, 0.8132, 0.5309], ["C", "2i", 0.2195, 0.8442, 0.1144], ["C", "2i", 0.2624, 0.7017, 0.767], ["C", "2i", 0.243, 0.6867, 0.1441], ["C", "2i", 0.2949, 0.7768, 0.6327], ["C", "2i", 0.2878, 0.3088, 0.4509], ["C", "2i", 0.3271, 0.1554, 0.5187], ["C", "2i", 0.3304, 0.4141, 0.5034], ["C", "2i", 0.412, 0.3663, 0.6213], ["C", "2i", 0.4082, 0.1078, 0.6367], ["C", "2i", 0.4512, 0.2131, 0.6874], ["H", "2i", -0.0144, 0.7988, 0.4811], ["H", "2i", 0.1119, 0.3194, 0.7323], ["H", "2i", 0.1082, 0.599, 0.9035], ["H", "2i", 0.0609, 0.0644, 0.1208], ["H", "2i", 0.1502, 0.0411, 0.7823], ["H", "2i", 0.2182, 0.8717, 0.4258], ["H", "2i", 0.3406, 0.6746, 0.8468], ["H", "2i", 0.3104, 0.8916, 0.0675], ["H", "2i", 0.2951, 0.0717, 0.4797], ["H", "2i", 0.3004, 0.5341, 0.4529], ["H", "2i", 0.3539, 0.6118, 0.1219], ["H", "2i", 0.3998, 0.8052, 0.607], ["H", "2i", 0.4389, -0.0113, 0.6896], ["H", "2i", 0.4445, 0.4488, 0.661], ["H", "2i", 0.516, 0.1749, 0.7783], ["I", "2i", 0.3455, 0.2505, 0.0636]], "relaxed_in": "r²SCAN+rVV10", "starting_structure": "a measured one from the Crystallography Open Database"}, "values": {"sites": {"Sn": {"Vzz_1e21_V_per_m2": 31.9, "asymmetry": 0.07}, "C1": {"Vzz_1e21_V_per_m2": 3.09, "asymmetry": 0.05}, "C2": {"Vzz_1e21_V_per_m2": 2.52, "asymmetry": 0.45}, "C3": {"Vzz_1e21_V_per_m2": 3.08, "asymmetry": 0.1}, "C4": {"Vzz_1e21_V_per_m2": 3.17, "asymmetry": 0.03}, "C5": {"Vzz_1e21_V_per_m2": 3.37, "asymmetry": 0.06}, "C6": {"Vzz_1e21_V_per_m2": 3.05, "asymmetry": 0.07}, "C7": {"Vzz_1e21_V_per_m2": 2.47, "asymmetry": 0.43}, "C8": {"Vzz_1e21_V_per_m2": 3.0, "asymmetry": 0.15}, "C9": {"Vzz_1e21_V_per_m2": 2.97, "asymmetry": 0.17}, "C10": {"Vzz_1e21_V_per_m2": 3.03, "asymmetry": 0.12}, "C11": {"Vzz_1e21_V_per_m2": 2.91, "asymmetry": 0.13}, "C12": {"Vzz_1e21_V_per_m2": 3.23, "asymmetry": 0.09}, "C13": {"Vzz_1e21_V_per_m2": 2.66, "asymmetry": 0.32}, "C14": {"Vzz_1e21_V_per_m2": 2.96, "asymmetry": 0.08}, "C15": {"Vzz_1e21_V_per_m2": 3.16, "asymmetry": 0.03}, "C16": {"Vzz_1e21_V_per_m2": 3.13, "asymmetry": 0.08}, "C17": {"Vzz_1e21_V_per_m2": 3.05, "asymmetry": 0.12}, "C18": {"Vzz_1e21_V_per_m2": 3.25, "asymmetry": 0.11}, "H1": {"Vzz_1e21_V_per_m2": 2.83, "asymmetry": 0.07, "isotope": "2H", "quadrupole_coupling_size_MHz": 0.195, "highest_NQR_line_MHz": 0.15}, "H2": {"Vzz_1e21_V_per_m2": 2.8, "asymmetry": 0.07, "isotope": "2H", "quadrupole_coupling_size_MHz": 0.194, "highest_NQR_line_MHz": 0.149}, "H3": {"Vzz_1e21_V_per_m2": 2.85, "asymmetry": 0.07, "isotope": "2H", "quadrupole_coupling_size_MHz": 0.197, "highest_NQR_line_MHz": 0.152}, "H4": {"Vzz_1e21_V_per_m2": 2.86, "asymmetry": 0.05, "isotope": "2H", "quadrupole_coupling_size_MHz": 0.198, "highest_NQR_line_MHz": 0.151}, "H5": {"Vzz_1e21_V_per_m2": 2.88, "asymmetry": 0.05, "isotope": "2H", "quadrupole_coupling_size_MHz": 0.199, "highest_NQR_line_MHz": 0.152}, "H6": {"Vzz_1e21_V_per_m2": 2.85, "asymmetry": 0.06, "isotope": "2H", "quadrupole_coupling_size_MHz": 0.197, "highest_NQR_line_MHz": 0.151}, "H7": {"Vzz_1e21_V_per_m2": 2.86, "asymmetry": 0.06, "isotope": "2H", "quadrupole_coupling_size_MHz": 0.198, "highest_NQR_line_MHz": 0.151}, "H8": {"Vzz_1e21_V_per_m2": 2.87, "asymmetry": 0.05, "isotope": "2H", "quadrupole_coupling_size_MHz": 0.198, "highest_NQR_line_MHz": 0.151}, "H9": {"Vzz_1e21_V_per_m2": 2.86, "asymmetry": 0.07, "isotope": "2H", "quadrupole_coupling_size_MHz": 0.198, "highest_NQR_line_MHz": 0.152}, "H10": {"Vzz_1e21_V_per_m2": 2.82, "asymmetry": 0.07, "isotope": "2H", "quadrupole_coupling_size_MHz": 0.195, "highest_NQR_line_MHz": 0.15}, "H11": {"Vzz_1e21_V_per_m2": 2.82, "asymmetry": 0.07, "isotope": "2H", "quadrupole_coupling_size_MHz": 0.195, "highest_NQR_line_MHz": 0.15}, "H12": {"Vzz_1e21_V_per_m2": 2.86, "asymmetry": 0.05, "isotope": "2H", "quadrupole_coupling_size_MHz": 0.197, "highest_NQR_line_MHz": 0.15}, "H13": {"Vzz_1e21_V_per_m2": 2.86, "asymmetry": 0.06, "isotope": "2H", "quadrupole_coupling_size_MHz": 0.198, "highest_NQR_line_MHz": 0.151}, "H14": {"Vzz_1e21_V_per_m2": 2.89, "asymmetry": 0.06, "isotope": "2H", "quadrupole_coupling_size_MHz": 0.2, "highest_NQR_line_MHz": 0.153}, "H15": {"Vzz_1e21_V_per_m2": 2.91, "asymmetry": 0.05, "isotope": "2H", "quadrupole_coupling_size_MHz": 0.201, "highest_NQR_line_MHz": 0.154}, "I": {"Vzz_1e21_V_per_m2": 59.1, "asymmetry": 0.02, "Vzz_axis": "towards a neighbouring Sn", "isotope": "127I", "quadrupole_coupling_size_MHz": 983, "highest_NQR_line_MHz": 295}}}, "ground_state": {"method": "r²SCAN+rVV10", "program": "dft", "energy_above_hull_meV_per_atom": 195, "magnetic_order": "none"}, "notes_on_the_results": {"notes": ["By Löwdin's projections, I's p orbital along the axis of Vzz holds 1.48 electrons, and the two across it 1.93 each on average. These counts move charge from anions to cations, so they compare only between sites with like neighbours, and to about 0.03 electron. In our tests such counts followed large changes of a gradient, but not always those of about 10%.", "The remaining notes are on the crystal's structure and ground state.", "Its volume ends 7% smaller than in the measured structure from which it began. The calculation leaves out thermal and zero-point expansion."]}, "run_times": {"this_property": ["r²SCAN+rVV10 single point with electric field gradients (70 atoms, 60 k-points): 40 s on 16 vCPUs (Intel Xeon).", "r²SCAN+rVV10 single point (70 atoms, 60 k-points): 55 s on 16 vCPUs (Intel Xeon).", "Together these used 25 vCPU-minutes."]}}